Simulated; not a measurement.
{"formula": "BaZnIn4", "space_group": "Cmcm", "property": "electric field gradients and quadrupole couplings", "method": {"name": "r²SCAN", "program": "dft", "known_error": "In our tests on 74 crystals, 83 quadrupole couplings of various elements lay typically 10% from the measured ones, and within 25% four times in five, though small ones can be far off."}, "notes": ["The gradients are for atoms at rest. Vzz is the tensor's principal value of largest size. A coupling is the size of eQVzz/h, for the isotope's tabulated quadrupole moment Q (Stone, IAEA, INDC(NDS)-0833, 2021). A site's number counts its element's sites in the structure's order.", "Spin–orbit coupling is left out, which can move the gradients at and beside In. In our tests it moved some heavy elements' by next to nothing, and Bi's in Bi₂Se₃ by over half."], "caution": "Some of these results are doubtful; see the notes after them.", "values": {"sites": {"Ba": {"Vzz_1e21_V_per_m2": -2.5, "asymmetry": 0.37, "isotope": "137Ba", "quadrupole_coupling_size_MHz": 14.3, "highest_NQR_line_MHz": 7.3}, "Zn": {"Vzz_1e21_V_per_m2": 0.18, "asymmetry": 0.23, "isotope": "67Zn", "quadrupole_coupling_size_MHz": 0.546, "highest_NQR_line_MHz": 0.162}, "In1": {"Vzz_1e21_V_per_m2": 4.43, "asymmetry": 0.49, "Vzz_axis": "at 46° to its shortest bond (to In)", "isotope": "115In", "quadrupole_coupling_size_MHz": 82.7, "highest_NQR_line_MHz": 13.5}, "In2": {"Vzz_1e21_V_per_m2": 6.24, "asymmetry": 0.48, "Vzz_axis": "along a", "isotope": "115In", "quadrupole_coupling_size_MHz": 116, "highest_NQR_line_MHz": 19.0}, "In3": {"Vzz_1e21_V_per_m2": -7.49, "asymmetry": 0.17, "Vzz_axis": "at 49° to its shortest bond (to Zn)", "isotope": "115In", "quadrupole_coupling_size_MHz": 140, "highest_NQR_line_MHz": 23.2}}}, "structure": {"cell": {"a": 4.743, "b": 18.068, "c": 7.567}, "sites": [["Ba", "4c", 0, 0.3814, 0.25], ["Zn", "4c", 0, 0.7275, 0.25], ["In", "4a", 0, 0, 0], ["In", "4c", 0, 0.5725, 0.25], ["In", "8f", 0, 0.1826, 0.0537]], "relaxed_in": "r²SCAN", "starting_structure": "a calculated one from the Alexandria database"}, "ground_state": {"method": "r²SCAN", "program": "dft", "energy_above_hull_meV_per_atom": 93, "magnetic_order": "none"}, "notes_on_the_results": {"notes": ["By Löwdin's projections, In1's p orbital along the axis of Vzz holds 0.55 electrons, and the two across it 0.62 each on average; In2's p orbital along the axis of Vzz holds 0.55 electrons, and the two across it 0.67 each on average; In3's p orbital along the axis of Vzz holds 0.80 electrons, and the two across it 0.71 each on average. These counts move charge from anions to cations, so they compare only between sites with like neighbours, and to about 0.03 electron. In our tests an imbalance of under 0.2 electron followed the gradient poorly.", "At Ba and Zn, a coarser mesh of k-points may change the gradient by up to a quarter, or by 0.04 × 10²¹ V/m² where it is small."]}, "run_times": {"this_property": ["r²SCAN single point with electric field gradients, 2 runs (12 atoms): 9 s (360 k-points) and 22 s (648 k-points) on 16 vCPUs (AMD EPYC).", "r²SCAN single point (12 atoms, 360 k-points): 22 s on 16 vCPUs (AMD EPYC).", "Together these used 14 vCPU-minutes."]}}